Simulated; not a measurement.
{"formula": "SrCa5Cd4", "space_group": "P4/mmm", "property": "electric field gradients and quadrupole couplings", "method": {"name": "r²SCAN", "program": "dft", "known_error": "In our tests on 74 crystals, 83 quadrupole couplings of various elements lay typically 10% from the measured ones, and within 25% four times in five, though small ones can be far off."}, "notes": ["The gradients are for atoms at rest. Vzz is the tensor's principal value of largest size. A coupling is the size of eQVzz/h, for the isotope's tabulated quadrupole moment Q (Stone, IAEA, INDC(NDS)-0833, 2021). A site's number counts its element's sites in the structure's order."], "structure": {"cell": {"a": 3.862, "c": 21.396}, "sites": [["Sr", "1a", 0, 0, 0], ["Ca", "1d", 0.5, 0.5, 0.5], ["Ca", "2h", 0.5, 0.5, 0.1489], ["Ca", "2h", 0.5, 0.5, 0.3239], ["Cd", "2g", 0, 0, 0.2345], ["Cd", "2g", 0, 0, 0.4123]], "relaxed_in": "r²SCAN", "starting_structure": "a calculated one from the Alexandria database"}, "values": {"sites": {"Sr": {"Vzz_1e21_V_per_m2": -2.49, "asymmetry": 0.0, "isotope": "87Sr", "quadrupole_coupling_size_MHz": 18.4, "highest_NQR_line_MHz": 3.06}, "Ca1": {"Vzz_1e21_V_per_m2": 0.23, "asymmetry": 0.0, "Vzz_axis": "along c", "isotope": "43Ca", "quadrupole_coupling_size_MHz": 0.227, "highest_NQR_line_MHz": 0.049}, "Ca2": {"Vzz_1e21_V_per_m2": 0.13, "asymmetry": 0.0, "Vzz_axis": "along c", "isotope": "43Ca", "quadrupole_coupling_size_MHz": 0.129, "highest_NQR_line_MHz": 0.028}, "Ca3": {"Vzz_1e21_V_per_m2": 0.14, "asymmetry": 0.0, "Vzz_axis": "along c", "isotope": "43Ca", "quadrupole_coupling_size_MHz": 0.143, "highest_NQR_line_MHz": 0.031}, "Cd1": {"Vzz_1e21_V_per_m2": null}, "Cd2": {"Vzz_1e21_V_per_m2": -0.04, "asymmetry": 0.0}}}, "ground_state": {"method": "r²SCAN", "program": "dft", "energy_above_hull_meV_per_atom": 14, "magnetic_order": "none"}, "notes_on_the_results": {"notes": ["In 10²¹ V/m², Vzz comes out as −0.1 (asymmetry 0.00) at Cd1. That isn't given as a value, since it changes much with the k-points.", "At Ca1, a coarser mesh of k-points changes the gradient by 14%.", "At Ca2, a coarser mesh of k-points changes the gradient by 6%.", "At Ca3, a coarser mesh of k-points changes the gradient by 18%.", "At Sr and Cd2, a coarser mesh of k-points may change the gradient by up to a quarter, or by 0.04 × 10²¹ V/m² where it is small."]}, "run_times": {"this_property": ["r²SCAN single point with electric field gradients, 2 runs (10 atoms): 16 s (576 k-points) and 27 s (1,350 k-points) on 16 vCPUs (Intel Xeon)."]}}